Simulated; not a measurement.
{"series": "Core levels after adsorption of the compounds MCl3 on bare amorphous InGaZnO₄", "what_changes": "the central atom M", "about": "These values are gathered from the members' own records, and the series may have further members that aren't given here. A pair of members is compared in the methods that have both. The methods disagree on it if two put it in opposite orders, each by more than any stated margin, and it's otherwise too close to tell if one is within that margin. Signs are counted likewise. A percentage is null where the mean size is within the margin. Agreement between methods doesn't show that they're right.", "quantities": [{"quantity": "shift of the named atom's line from the free molecule's, in eV", "methods_and_checks": ["Plane-wave PAW DFT in VASP 6.6.1, as the difference of total energies with and without a core hole, corrected on a surface for the hole's periodic images. Each functional takes the same structure, which r²SCAN+rVV10 in our DFT code relaxed, mostly from a learned potential's proposal. Each element's binding energies are tied to one measured line, so the functionals' agreement on their size shows little, and it's their changes between members that test them. The runs have a frozen core, and on our test molecules r²SCAN's 2p shifts of Al, Si, P and S were on average 6 to 7% larger than all-electron PySCF's, by up to 0.6 eV, and some metals' were off by as large a share or more. A small shift whose initial- and final-state parts nearly cancel can be off by a larger one. A member with unlike atoms of an element gives the sort that its note names. Unless the quantity names an element, that atom can be of another element from one member to the next, as the one that binds comes first. Outside metals each face has its own zero, its vacuum level, so a change of binding energy between faces includes that of their potentials, and spectra wouldn't show it as it stands. Members can differ in their site and coverage, and their own records have the known errors."], "members": [{"member": "BCl3", "note": "1s of B in BCl3, bonded to 3 Cl, and to O of the surface; counted from free BCl3's B bonded to 3 Cl; its own record has a doubt; its sort is unchecked against measurements", "r²SCAN": -1.02, "HSE06": -0.98, "PBEsol": -1.11}, {"member": "AlCl3", "note": "2p3/2 of Al in AlCl3, bonded to 3 Cl, and to 2 O of the surface; counted from free AlCl3's Al bonded to 3 Cl; its sort is unchecked against measurements", "r²SCAN": -1.9, "HSE06": -1.91, "PBEsol": -1.99}, {"member": "InCl3", "note": "3d5/2 of In in InCl3, bonded to 3 Cl, and to 2 O of the surface; counted from free InCl3's In bonded to 3 Cl; its sort is unchecked against measurements", "r²SCAN": -2.08, "HSE06": -2.05, "PBEsol": -2.16}], "agreement": {"margin": 0.1, "all methods": {"on_each_member's_sign": {"agree": 3, "disagree": 0}, "on_each_pair's_order": {"agree": 3, "disagree": 0}}, "HSE06 against r²SCAN": {"on_each_member's_sign": {"agree": 3, "disagree": 0}, "on_each_pair's_order": {"agree": 3, "disagree": 0}, "mean_difference": 0.02, "mean_absolute_difference_as_percent_of_the_mean_size": 1.6, "mean_absolute_difference_in_changes_between_members_as_percent_of_their_mean_size": 4.7}, "PBEsol against r²SCAN": {"on_each_member's_sign": {"agree": 3, "disagree": 0}, "on_each_pair's_order": {"agree": 3, "disagree": 0}, "mean_difference": -0.0867, "mean_absolute_difference_as_percent_of_the_mean_size": 5.2, "mean_absolute_difference_in_changes_between_members_as_percent_of_their_mean_size": 0.9}}}, {"quantity": "Cl 2p3/2 binding energy from the clean face's vacuum level, in eV", "methods_and_checks": ["Plane-wave PAW DFT in VASP 6.6.1, as the difference of total energies with and without a core hole, corrected on a surface for the hole's periodic images. Each functional takes the same structure, which r²SCAN+rVV10 in our DFT code relaxed, mostly from a learned potential's proposal. Each element's binding energies are tied to one measured line, so the functionals' agreement on their size shows little, and it's their changes between members that test them. The runs have a frozen core, and on our test molecules r²SCAN's 2p shifts of Al, Si, P and S were on average 6 to 7% larger than all-electron PySCF's, by up to 0.6 eV, and some metals' were off by as large a share or more. A small shift whose initial- and final-state parts nearly cancel can be off by a larger one. A member with unlike atoms of an element gives the sort that its note names. Unless the quantity names an element, that atom can be of another element from one member to the next, as the one that binds comes first. Outside metals each face has its own zero, its vacuum level, so a change of binding energy between faces includes that of their potentials, and spectra wouldn't show it as it stands. Members can differ in their site and coverage, and their own records have the known errors."], "members": [{"member": "BCl3", "note": "2p3/2 of Cl in BCl3, bonded to B, and to Zn of the surface; its own record has a doubt; its sort is unchecked against measurements", "r²SCAN": 205.16, "HSE06": 205.2, "PBEsol": 205.05}, {"member": "AlCl3", "note": "2p3/2 of Cl in AlCl3, bonded to Al, and to Zn of the surface; its sort is unchecked against measurements", "r²SCAN": 204.58, "HSE06": 204.6, "PBEsol": 204.56}, {"member": "GaCl3", "note": "2p3/2 of Cl in GaCl3, bonded to Ga, and to Zn of the surface; its own record has a doubt; its sort is unchecked against measurements", "r²SCAN": 204.38, "HSE06": 204.4, "PBEsol": 204.35}, {"member": "InCl3", "note": "2p3/2 of Cl in InCl3, bonded to In, and to Zn of the surface; its sort is unchecked against measurements", "r²SCAN": 204.75, "HSE06": 204.78, "PBEsol": 204.7}], "agreement": {"margin": 0.1, "all methods": {"on_each_member's_sign": {"agree": 4, "disagree": 0}, "on_each_pair's_order": {"agree": 6, "disagree": 0}}, "HSE06 against r²SCAN": {"on_each_member's_sign": {"agree": 4, "disagree": 0}, "on_each_pair's_order": {"agree": 6, "disagree": 0}, "mean_difference": 0.0275, "mean_absolute_difference_as_percent_of_the_mean_size": 0.0, "mean_absolute_difference_in_changes_between_members_as_percent_of_their_mean_size": 2.8}, "PBEsol against r²SCAN": {"on_each_member's_sign": {"agree": 4, "disagree": 0}, "on_each_pair's_order": {"agree": 6, "disagree": 0}, "mean_difference": -0.0525, "mean_absolute_difference_as_percent_of_the_mean_size": 0.0, "mean_absolute_difference_in_changes_between_members_as_percent_of_their_mean_size": 11.6}}}, {"quantity": "shift from the substrate's own line, of a surface atom that the species has changed, in eV", "methods_and_checks": ["Plane-wave PAW DFT in VASP 6.6.1, as the difference of total energies with and without a core hole, corrected on a surface for the hole's periodic images. Each functional takes the same structure, which r²SCAN+rVV10 in our DFT code relaxed, mostly from a learned potential's proposal. Each element's binding energies are tied to one measured line, so the functionals' agreement on their size shows little, and it's their changes between members that test them. The runs have a frozen core, and on our test molecules r²SCAN's 2p shifts of Al, Si, P and S were on average 6 to 7% larger than all-electron PySCF's, by up to 0.6 eV, and some metals' were off by as large a share or more. A small shift whose initial- and final-state parts nearly cancel can be off by a larger one. A member with unlike atoms of an element gives the sort that its note names. Unless the quantity names an element, that atom can be of another element from one member to the next, as the one that binds comes first. Outside metals each face has its own zero, its vacuum level, so a change of binding energy between faces includes that of their potentials, and spectra wouldn't show it as it stands. Members can differ in their site and coverage, and their own records have the known errors."], "members": [{"member": "BCl3", "note": "2p3/2 of surface Zn bonded to 3 O, and to Cl of the species; its own record has a doubt; its sort is unchecked against measurements", "r²SCAN": 0.23, "HSE06": 0.23, "PBEsol": 0.24}, {"member": "AlCl3", "note": "2p3/2 of surface Zn bonded to 3 O, and to Cl of the species; its sort is unchecked against measurements", "r²SCAN": 0.53, "HSE06": 0.53, "PBEsol": 0.52}, {"member": "GaCl3", "note": "2p3/2 of surface Zn bonded to 3 O, and to Cl of the species; its own record has a doubt; its sort is unchecked against measurements", "r²SCAN": 0.41, "HSE06": 0.41, "PBEsol": 0.41}, {"member": "InCl3", "note": "2p3/2 of surface Zn bonded to 3 O, and to Cl of the species; its sort is unchecked against measurements", "r²SCAN": 0.5, "HSE06": 0.49, "PBEsol": 0.48}], "agreement": {"margin": 0.1, "all methods": {"on_each_member's_sign": {"agree": 4, "disagree": 0}, "on_each_pair's_order": {"agree": 4, "disagree": 0, "too_close_to_tell": 2}}, "HSE06 against r²SCAN": {"on_each_member's_sign": {"agree": 4, "disagree": 0}, "on_each_pair's_order": {"agree": 4, "disagree": 0, "too_close_to_tell": 2}, "mean_difference": -0.0025, "mean_absolute_difference_as_percent_of_the_mean_size": 0.6, "mean_absolute_difference_in_changes_between_members_as_percent_of_their_mean_size": 3.0}, "PBEsol against r²SCAN": {"on_each_member's_sign": {"agree": 4, "disagree": 0}, "on_each_pair's_order": {"agree": 4, "disagree": 0, "too_close_to_tell": 2}, "mean_difference": -0.005, "mean_absolute_difference_as_percent_of_the_mean_size": 2.4, "mean_absolute_difference_in_changes_between_members_as_percent_of_their_mean_size": 10.1}}}]}